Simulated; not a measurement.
{"reaction": "SiH3(NMe2) + H2O → SiH2(NMe2)(OH) + H2", "what": "Exchange of H in (dimethylamino)silane with H2O, in the gas", "ligands": {"NMe2": "dimethylamido", "OH": "hydroxo"}, "about": "Each species is calculated as one uncharged molecule in vacuum, in its lowest form found, whatever its form in a real solid, liquid or vapour. Molecules are chosen to fill series, and some have never been made.", "series": ["Exchange of H in SiH3Z with H2O, in the gas", "Exchange of H in SiH3(NMe2) with a co-reactant, in the gas"], "method": {"program": "The DFT code, in Gaussian basis sets, with all electrons and scalar relativity (X2C).", "structures": "Shapes, conformers and spins were searched with the learned potential OrbMol-v2. The lowest few of each spin were then relaxed in PBE0-D3(BJ), which also gave the harmonic vibrations. That used x2c-TZVPPall on C and H, and the energies' basis on other atoms.", "energies": "Single points on those structures, each with a search for lower electronic states, in x2c-TZVPPall (quadruple zeta from K on) with added diffuse functions, and with no counterpoise correction. Open shells are unrestricted, and so is a singlet where that lowers it. Each species has the spin that is lowest in ωB97M-V, which is the main method. ωB97M(2) is a double hybrid.", "CCSD(T)": "On restricted Hartree–Fock orbitals, in x2c-TZVPPall, plus MP2's change on going to x2c-QZVPPall with added diffuse functions. Hf to Hg instead have cc-pwCVTZ-PP and cc-pwCVQZ-PP, with core potentials. The valence is correlated, with any shells just under it, and the rest is frozen. It isn't extrapolated to a complete basis.", "thermal_terms": "An ideal gas at 1 bar, of rigid rotors with PBE0-D3(BJ)'s unscaled harmonic vibrations. The entropy of modes under about 100 cm⁻¹ is damped by Grimme's formula. Only one conformer counts, so entropies and free energies of floppy molecules are rough. All the methods share these terms, and the spin–orbit shift.", "charges_and_bond_orders": "Intrinsic charges and spin populations come from the DFT code's own form of intrinsic atomic orbitals, and bond orders are Wiberg–Mayer indices in similar orbitals.", "spin_orbit_coupling": "Only degenerate radicals' first-order lowering is counted, from their PBE0 orbitals, or for a free atom from the DFT code's built-in PBE atom."}, "check_against_measurements": "On 30 measured exchange enthalpies (nearly all the mean, per ligand, of replacing all of a centre's halides, methyls or hydrides with HF or water), ωB97M-V is off by a mean of 5 kJ/mol (11%), and passes the marks that were set beforehand. Its changes between like molecules are 19% off, and 58 of the 58 clear ones have the right sign. The other methods' mean errors are PBE0-D3(BJ) 15% on 32, r²SCAN-D4 10% on 32, ωB97M(2) 9.7%, CCSD(T) 7.6%. Cases that the two ωB97M functionals were probably fitted to don't count for those.", "check_of_the_search": "Of 139 random reactions that were searched again, with 2.5 times the effort and other random starts, 0 of 263 species and 2 of 32 saddles came out over 4 kJ/mol lower. The largest fall in a barrier was 41 kJ/mol (13%). The reaction enthalpies moved by a mean of 0.1 kJ/mol (0.04%). That leaves out 1 whose repeat hadn't ended.", "products_less_reactants": {"enthalpy_at_298_K_kJ_per_mol": {"ωB97M-V": -96.4, "PBE0-D3(BJ)": -88.7, "r²SCAN-D4": -100.2, "ωB97M(2)": -96.0, "CCSD(T)": -97.4}, "agreement": "The 5 values agree on its sign. They span 12 kJ/mol, or 12% of ωB97M-V's.", "its_parts_kJ_per_mol": {"ωB97M-V electronic energy": -86.4, "spin–orbit shift": 0.0, "PBE0-D3(BJ) zero-point energy": -11.7, "heating to 298 K": 1.7}, "PBE0-D3(BJ)_entropy_at_298_K_J_per_mol_K": -28, "ωB97M-V_Gibbs_energy_at_1_bar_kJ_per_mol": {"298 K": -88, "500 K": -82, "700 K": -78}, "D3(BJ)_dispersion's_part_of_PBE0's_value_kJ_per_mol": -2.2}, "barrier": {"path": "One step, in the reactant's spin, in which one molecule of the co-reactant binds to the centre, and passes a hydrogen to the leaving ligand's donor atom. No other mechanism was searched, and one may be faster. Any complex of the two reactants isn't calculated here. Where a Lewis acid meets a base such as NH3 or H2O, the barrier from their complex can be higher by 100 kJ/mol or more.", "search": "It's the lowest found in 24 tries with the learned potential OrbMol-v2, refined in PBE0-D3(BJ). Only the potential's own saddle, which lies close by, was followed downhill to both sides.", "check_against_measurements": "This kind of step is unchecked, as the check had no such case. A check on 9 measured activation energies (of β-hydride elimination from alkyls of B, Al and Ga, and of the decay of SiH4, Si2H6 and GeH4) missed its marks, as only 5 gave a saddle in PBE0. With ωB97M-V added for such saddles, 9 of the same cases give one, and ωB97M-V is off by a mean of 10 kJ/mol (6.3%), and most on Si2H6, whose saddle lies under its products. Its changes between like molecules are 83% off, and too few are clear for a verdict.", "from_the_separate_reactants_to_the_saddle_without_tunnelling": {"enthalpy_at_298_K_kJ_per_mol": {"ωB97M-V": 125.8, "PBE0-D3(BJ)": 115.8, "r²SCAN-D4": 110.1, "ωB97M(2)": 131.4, "CCSD(T)": 133.9}, "agreement": "The 5 values agree on its sign. They span 24 kJ/mol, or 19% of ωB97M-V's.", "its_parts_kJ_per_mol": {"ωB97M-V electronic energy": 131.5, "spin–orbit shift": 0.0, "PBE0-D3(BJ) zero-point energy": 1.1, "heating to 298 K": -6.8}, "PBE0-D3(BJ)_entropy_at_298_K_J_per_mol_K": -157, "ωB97M-V_Gibbs_energy_at_1_bar_kJ_per_mol": {"298 K": 173, "500 K": 205, "700 K": 237}, "D3(BJ)_dispersion's_part_of_PBE0's_value_kJ_per_mol": -6.5}, "saddle_in_PBE0-D3(BJ)": {"imaginary_wavenumber_cm⁻¹": 1180, "breaking": [{"bond": "O–H", "length_Å": 1.134, "order": 0.47}, {"bond": "Si–H", "length_Å": 1.755, "order": 0.39}], "forming": [{"bond": "H–H", "length_Å": 1.124, "order": 0.29}, {"bond": "Si–O", "length_Å": 1.884, "order": 0.43}], "moving_hydrogen's_intrinsic_charge_e": 0.32, "centre's_intrinsic_charge_e": 0.97, "atoms_Å": "Si 0.000 0.000 0.000; H 0.845 -0.101 1.236; H -0.201 1.463 -0.165; H -0.532 -0.224 -1.657; C -2.424 -1.403 -0.286; N -1.247 -1.081 0.481; C -1.328 -1.588 1.832; H -3.321 -0.926 0.129; H -2.600 -2.486 -0.287; H -2.311 -1.073 -1.318; H -0.412 -1.369 2.379; H -1.477 -2.675 1.827; H -2.166 -1.144 2.384; O 1.478 -0.461 -1.074; H 0.551 -0.518 -1.725; H 1.880 -1.308 -0.856"}}, "rates": {"method": "Transition-state theory for this one path, with no tunnelling or recrossing, for a free precursor molecule in 100 Pa of the co-reactant. It's capped where the step or its reverse would outrun the collisions of hard spheres 5 Å across. Where the two bind by over about 90 kJ/mol, most of the precursor can be held as their complex, and reacts more slowly than this. It's the forward rate alone, in the high-pressure limit, so a small molecule at a reactor's pressure can be far slower, and a surface far faster. The rates aren't checked against measurements, and an error of 10 kJ/mol changes one 8-fold at 300 °C. The methods share their entropies, whose error can be tenfold too, and isn't in the spread.", "200 °C": {"log10_of_the_rate_per_s": {"ωB97M-V": -12.1, "PBE0-D3(BJ)": -11.0, "r²SCAN-D4": -10.4, "ωB97M(2)": -12.8, "CCSD(T)": -13.0}, "spread_across_methods_in_powers_of_ten": 2.6, "in_ωB97M-V": {"set_by": "the saddle", "ΔH_kJ_per_mol": 125, "log10_of_the_prefactor_of_exp(−ΔH/RT)_per_s": 1.7}}, "300 °C": {"log10_of_the_rate_per_s": {"ωB97M-V": -9.7, "PBE0-D3(BJ)": -8.8, "r²SCAN-D4": -8.2, "ωB97M(2)": -10.2, "CCSD(T)": -10.4}, "spread_across_methods_in_powers_of_ten": 2.2, "in_ωB97M-V": {"set_by": "the saddle", "ΔH_kJ_per_mol": 125, "log10_of_the_prefactor_of_exp(−ΔH/RT)_per_s": 1.7}}, "400 °C": {"log10_of_the_rate_per_s": {"ωB97M-V": -7.9, "PBE0-D3(BJ)": -7.1, "r²SCAN-D4": -6.7, "ωB97M(2)": -8.4, "CCSD(T)": -8.5}, "spread_across_methods_in_powers_of_ten": 1.8, "in_ωB97M-V": {"set_by": "the saddle", "ΔH_kJ_per_mol": 126, "log10_of_the_prefactor_of_exp(−ΔH/RT)_per_s": 1.8}}}, "species": [{"species": "SiH3(NMe2)", "name": "(dimethylamino)silane", "formula": "C2H9NSi", "spin": "singlet", "starts_relaxed": {"by the learned potential": 16, "by DFT, until clearly higher": 1}, "in_PBE0-D3(BJ)": {"bonds_to_the_centre": [{"ligand": "H", "count": 2, "distances_Å": {"Si–H": 1.485}, "bond_order": 0.95, "relaxed_force_constant_N_per_m": 281, "ligand's_intrinsic_charge_e": -0.14}, {"ligand": "H", "count": 1, "distances_Å": {"Si–H": 1.497}, "bond_order": 0.89, "relaxed_force_constant_N_per_m": 265, "ligand's_intrinsic_charge_e": -0.17}, {"ligand": "NMe2", "count": 1, "distances_Å": {"Si–N": 1.717}, "bond_order": 0.89, "relaxed_force_constant_N_per_m": 412, "ligand's_intrinsic_charge_e": -0.34}], "angles_degrees": {"H–Si–H": [107, 111], "H–Si–N": [108, 115]}, "centre's_charge_e": {"intrinsic": 0.79, "Bader": 2.82}, "dipole_moment_D": 0.99, "highest_filled_level_eV": -6.41, "orbital_gap_eV": 6.18, "zero_point_energy_kJ_per_mol": 281.1, "entropy_at_298_K_J_per_mol_K": 327, "strongest_harmonic_infrared_bands_[cm⁻¹,km/mol]": [[968, 325], [2151, 180], [2220, 212], [2979, 172], [3036, 86]], "atoms_Å": "Si 0.000 0.000 0.000; H 1.005 0.355 1.035; H -0.252 1.139 -0.920; H 0.577 -1.113 -0.817; C -2.717 -0.408 0.069; N -1.474 -0.368 0.800; C -1.480 -1.180 1.992; H -3.546 -0.082 0.707; H -2.961 -1.416 -0.300; H -2.676 0.263 -0.791; H -0.539 -1.070 2.533; H -1.625 -2.249 1.778; H -2.289 -0.866 2.663"}}, {"species": "H2O", "name": "water", "formula": "H2O", "smiles": "O", "spin": "singlet"}, {"species": "SiH2(NMe2)(OH)", "name": "(dimethylamino)(hydroxy)silane", "formula": "C2H9NOSi", "spin": "singlet", "starts_relaxed": {"by the learned potential": 32, "by DFT, until clearly higher": 2}, "in_PBE0-D3(BJ)": {"bonds_to_the_centre": [{"ligand": "H", "count": 2, "distances_Å": {"Si–H": 1.486}, "bond_order": 0.89, "relaxed_force_constant_N_per_m": 279, "ligand's_intrinsic_charge_e": -0.18}, {"ligand": "NMe2", "count": 1, "distances_Å": {"Si–N": 1.706}, "bond_order": 0.89, "relaxed_force_constant_N_per_m": 450, "ligand's_intrinsic_charge_e": -0.34}, {"ligand": "OH", "count": 1, "distances_Å": {"Si–O": 1.653}, "bond_order": 0.77, "relaxed_force_constant_N_per_m": 443, "ligand's_intrinsic_charge_e": -0.47}], "angles_degrees": {"H–Si–H": [114], "H–Si–N": [105, 108], "H–Si–O": [102, 109], "N–Si–O": [117]}, "centre's_charge_e": {"intrinsic": 1.15, "Bader": 2.98}, "dipole_moment_D": 1.93, "highest_filled_level_eV": -6.57, "orbital_gap_eV": 6.24, "zero_point_energy_kJ_per_mol": 299.8, "entropy_at_298_K_J_per_mol_K": 357, "strongest_harmonic_infrared_bands_[cm⁻¹,km/mol]": [[844, 132], [929, 361], [2209, 126], [2251, 113], [2990, 166]], "atoms_Å": "Si 0.000 0.000 0.000; H 1.402 0.484 -0.097; H -0.998 1.076 0.183; C -1.282 -1.411 1.984; N -0.038 -1.010 1.374; C 1.104 -1.758 1.839; H -2.101 -0.782 1.630; H -1.230 -1.310 3.075; H -1.539 -2.454 1.758; H 1.218 -1.658 2.925; H 2.018 -1.387 1.372; H 1.018 -2.830 1.615; O -0.453 -0.665 -1.444; H 0.122 -1.324 -1.831"}}, {"species": "H2", "name": "hydrogen", "formula": "H2", "smiles": "[H][H]", "spin": "singlet"}], "run_times": ["search over shapes, conformers and spins, with the learned potential OrbMol-v2, 4 runs (2 to 14 atoms): 10 to 55 s each on 4 vCPUs (AMD EPYC).", "PBE0-D3(BJ) relaxations and vibrations, in the DFT code, 4 runs (2 to 14 atoms): 3 to 121 s each on 4 vCPUs (AMD EPYC).", "single points in four functionals, with PBE0's charges and bond orders, in the DFT code, 5 runs (2 to 16 atoms): 10 to 92 s each on 4 vCPUs (AMD EPYC).", "CCSD(T) in a triple-zeta basis, and MP2 in a quadruple-zeta one, in the DFT code, 3 runs (13 to 16 atoms): 14 to 54 s each on 16 vCPUs (AMD EPYC).", "CCSD(T) in a triple-zeta basis, and MP2 in a quadruple-zeta one, in the DFT code, 2 runs (2 to 3 atoms): 3 s each on 4 vCPUs (AMD EPYC).", "search for the saddle point, with the learned potential OrbMol-v2 (16 atoms): 247 s on 4 vCPUs (AMD EPYC).", "PBE0-D3(BJ) saddle search and vibrations, in the DFT code (16 atoms): 97 s on 4 vCPUs (AMD EPYC)."]}